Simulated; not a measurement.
{"formula": "Y3CuGa3Si2", "space_group": "P-62m", "property": "Bader charges", "method": {"name": "r²SCAN, with Bader's analysis of the density", "program": "our DFT code", "known_error": "In our tests on over 100 crystals, our DFT code's and VASP's mean charges of an element differed by 0.01 e in the median, and by about 0.3 e at most, in perchlorates, where our DFT code's match a calculation with all the electrons."}, "notes": ["A Bader charge is not an oxidation state: in a salt it's usually smaller, and in an alloy it also counts how the atoms share the space.", "Our own script averages the atoms' charges, and gives any maximum of the density on a bond between two like atoms of a non-metal or metalloid to those atoms.", "Electrons between the atoms, as in an electride, count as an atom's unless the density has a maximum there."], "values": {"mean_charges_e": {"Y": 1.58, "Cu": -0.67, "Ga": -0.36, "Si": -1.49}, "mean_basin_volumes_Å3": {"Y": 15.6, "Cu": 16.6, "Ga": 19.4, "Si": 24.9}}, "structure": {"cell": {"a": 6.916, "c": 4.142}, "sites": [["Y", "3f", 0.4028, 0, 0], ["Cu", "1a", 0, 0, 0], ["Ga", "3g", 0.7603, 0, 0.5], ["Si", "2d", "1/3", "2/3", 0.5]], "relaxed_in": "r²SCAN", "starting_structure": "a calculated one from the Alexandria database"}, "ground_state": {"method": "r²SCAN", "program": "our DFT code", "energy_above_hull_meV_per_atom": 120, "magnetic_order": "none"}, "run_times": {"this_property": ["Our DFT code, r²SCAN single point with Bader charges (9 atoms, 588 k-points): 26 s on 4 vCPUs (AMD EPYC)."]}}